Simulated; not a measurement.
{"formula": "CeU2O6", "space_group": "Immm", "property": "orbital make-up of the electronic states", "method": {"name": "r²SCAN+U (U = 1 eV on Ce and 1 eV on uranium), with Löwdin's projections of the states", "program": "dft", "known_error": "We haven't tested it with a U on an f shell, and without a U another choice of orbitals often changes a share by 10 to 60% of itself, and typically moves a centre by 0.1 eV, or by 0.3 for an early metal's d and 0.7 for a metal's p."}, "notes": ["The DFT code projects the states on free atoms' orbitals, made orthogonal by Löwdin's method, and our own script averages over energy, so counts and shares are approximate.", "A shell's centre is the mean energy of the middle 80% of its filled states, over all its element's atoms, and its marks are the means around their 10% and 90% points. Its count includes its share of the bonds, so a formally empty shell has one too.", "What a shell has below the lowest energy that is counted, as in the 2s bands of N, O and F, is left out, so its count can be short.", "Energies are from the Fermi level, and states are counted down to −12 eV. A shell may have gaps between its marks, so its centre is a mean and needn't be a level. Weight in a distant band can pull a mark far out, and the centre too.", "The U lowers the filled states of the shell that it acts on and raises the empty ones, so these figures depend on its size.", "In reality the 5f states of U are much changed by spin–orbit coupling and by correlation, which are left out, so their figures are only a rough guide.", "Densities of states are of both spins, and are converged to about 5%, except beside narrow peaks and in dips. Those at the Fermi level are averaged over about 0.1 eV, so beside a steep edge they take in its tail.", "The rest of the states lies in shells that aren't named, such as most elements' outer s, or in no orbital, as between the atoms. Most metals' empty p shells aren't projected on, so their neighbours' counts and shares take in part of that weight.", "The d shells of Ce and U are wide enough to take in part of the neighbours' states, so their weight in the filled states and at the Fermi level can be too high.", "These states are calculated without spin–orbit coupling, which would split Ce 4f.", "The remaining notes are on the crystal's structure and ground state.", "The ground state's moments on uranium are the spins alone, without the orbital moments that spin–orbit coupling brings. The real moments on uranium, and their order, may be quite different, or they may vanish.", "r²SCAN+U can choose the wrong magnetic order, or give one to a crystal that really has none."], "caution": "The crystal's structure or ground state is in some doubt; see the notes after the results.", "structure": {"cell": {"a": 3.875, "b": 5.459, "c": 11.572}, "sites": [["Ce", "2a", 0, 0, 0], ["U", "4i", 0, 0, 0.3339], ["O", "4h", 0, 0.2441, 0.5], ["O", "8l", 0, 0.2534, 0.1691]], "relaxed_in": "r²SCAN+U (U = 1 eV on Ce and 1 eV on uranium)", "starting_structure": "a calculated one from the Alexandria database"}, "values": {"filled_shells": {"Ce 5d": {"electrons_per_atom": 1.3, "centre_eV": -4.92, "lower_mark_eV": -6.0, "upper_mark_eV": -3.4}, "Ce 4f": {"electrons_per_atom": 0.9, "centre_eV": -1.97, "lower_mark_eV": -4.3, "upper_mark_eV": -0.1}, "U 6d": {"electrons_per_atom": 1.4, "centre_eV": -5.16, "lower_mark_eV": -6.1, "upper_mark_eV": -3.6}, "U 5f": {"electrons_per_atom": 2.6, "centre_eV": -1.52, "lower_mark_eV": -4.4, "upper_mark_eV": -0.2}, "O 2p": {"electrons_per_atom": 4.7, "centre_eV": -4.14, "lower_mark_eV": -5.7, "upper_mark_eV": -2.8}}, "states_at_the_fermi_level_per_eV_per_atom": 0.24, "mean_states_per_eV_per_atom_in_ranges_from_the_fermi_level": {"−1.5 to 0 eV": 0.3, "−0.3 to 0 eV": 0.59, "0 to 0.3 eV": 0.31, "0 to 1.5 eV": 0.98}, "shares_at_the_fermi_level_percent": {"U 5f": 52, "Ce 4f": 36, "O 2p": 10, "U 6d": 1, "the rest": 1}, "states_at_the_fermi_level_per_eV_per_atom_of_its_element": {"Ce 5d": 0.009, "Ce 4f": 0.79, "U 6d": 0.008, "U 5f": 0.57, "O 2p": 0.036}}, "ground_state": {"method": "r²SCAN+U", "program": "dft", "energy_above_hull_meV_per_atom": 13, "magnetic_order": "ferromagnetic"}, "notes_on_the_results": {"notes": ["Within 1.5 eV of the Fermi level the density of states, per eV and atom and averaged over about 0.1 eV, is highest (3.27) at +1.35 eV. It stays above half of that from +1.12 to +1.48 eV. Unaveraged, it is under 0.002, as in a gap or a very light band, from about −2.47 to −0.82 eV.", "The remaining notes are on the crystal's structure and ground state.", "An order of the f orbitals strains the crystal by up to 1.5% and shifts atoms by up to 0.04 Å, which is averaged out in the structure that is given.", "The electrons with a U may settle in several states, and this is the lowest that a search found in this cell. An order of f orbitals can distort a crystal far more here than it really does.", "The crystal comes out as a metal with its U, which suits insulators: a U favours moments, and an order of charges or orbitals that would open a gap can be missed.", "Spin–orbit coupling takes the ground state's density of states at the Fermi level from 0.24 to 0.34 per eV per atom."]}, "run_times": {"this_property": ["r²SCAN+U single point with density of states (9 atoms, 420 k-points, 2,808-point k-mesh for the density of states, spin-polarised): 3.9 min on 16 vCPUs (Intel Xeon)."]}}